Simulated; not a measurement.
{"material": "amorphous SiO₂/largely crystalline HfO₂ with an oxide layer of 75% Sr and 25% V", "family": "dipole layers between amorphous silica and largely crystalline hafnia", "design": {"dopant": "V", "codopant": "Sr", "share": 75}, "added_cations_1e14_per_cm2": {"Sr": 5.44, "V": 1.81}, "method": "Learned potentials made this structure. NEP89 quenched the two films, and PET-MAD relaxed them, and then, with every mass set to 25 u, melted the middle of the stack at 5000 K, held it at 3200 K for 4.5 ps, cooled it to 1400 K in 9 ps and then to 100 K, and relaxed it. r²SCAN at 500 eV (PAW, Γ point, dipole correction) then relaxed it for up to 12 steps, towards 0.12 eV/Å. Atoms tagged 0 stayed where the potentials put them, and those tagged 2 moved as one body. The undoped stacks' and crystalline oxides' values were calculated beforehand in the DFT code, with the same PAW files. A threshold shift is the vacuum step of a blank, which is the same stack with a layer of HfO₂, less this stack's.", "check_against_measurements": "This method missed its check: for six elements, differences between mean shifts were 0.32 V off, where 0.25 was allowed and predicting no change gives 0.44. That supports a large change's direction, and not its size. The other quantities are unchecked. Measured with Sr alone, in other stacks: the most negative of five caps of unknown dose (Kirsch et al., Applied Physics Letters, 2008), whose shifts were 0.25 to 0.6 V in size (Sivasubramani et al., VLSI Symposium 2007). No measured shift was compared for V.", "limits": "There is no silicon channel, gate metal or fixed charge, and the layer was put at the interface by hand. The potentials have no explicit long-range electrostatics. PET-MAD's energies favour large dipoles more than r²SCAN's do, so it probably exaggerates differences between layers. The slab's free faces can set its gap. The melt's height is fixed by an assumed volume for each oxide, which the added thickness mostly repeats.", "note": "This is one small glass. Its step scatters from glass to glass by 0.6 to 1.2 V, depending on the layer, so only the mean of many is a prediction. A state's shares are as the DFT code divides it among the atoms, and another division would give other shares.", "zero_of_the_shifts": "The blank only adds HfO₂ to HfO₂, which should shift nothing, yet its vacuum step lies 0.26 ± 0.05 V from that of the stack with no layer, for an unknown cause. So the zero of these shifts is unsure by about that much, and those from the blank were mostly more negative than the measured ones.", "threshold_shift_of_all_cells_V": {"mean": -0.966, "standard_error": 0.083, "cells": 128, "mean_from_the_stack_with_no_layer": -0.702}, "r2SCAN": {"vacuum_step_hafnia_less_silica_eV": -0.46, "slab_gap_eV": 2.139, "highest_filled_state_shares": {"Si": 0.05, "O": 0.94, "Hf": 0.0, "Sr": 0.01, "V": 0.0}, "lowest_empty_state_shares": {"Si": 0.0, "O": 0.22, "Hf": 0.03, "Sr": 0.0, "V": 0.75}, "threshold_shift_V": -1.562, "largest_force_left_eV_per_angstrom": 0.356, "dopants": {"Sr": {"effective_coordination_number": 5.17, "oxygen_bond_angstrom": 2.535, "share_of_its_oxygens_on_Si": 0.59, "share_of_its_oxygens_on_Hf": 0.32}, "V": {"effective_coordination_number": 4.13, "oxygen_bond_angstrom": 1.761, "share_of_its_oxygens_on_Si": 0.0, "share_of_its_oxygens_on_Hf": 0.78}}, "Si_O_Si_bridges": 44, "oxygens_on_one_Si": 8, "O_O_bonds": 0}, "structure_from_the_learned_potentials": {"cell_angstrom": [10.5, 10.5, 29.0], "elements": "Si O Si O Si O Si Si O O O Si O Si O O O Si O O O O Si O Si O O O O Si O O O O O O Si Si Si Si Si O O O O O Si O O O O O O O O O Si O O O Si Si O O O Si O Si O O Si Si O O Hf Hf O O Hf O Hf O O O O Hf Hf O Hf O Hf O O Hf O O O O O Hf O Hf O O O O Hf O O O O Hf O O Hf O O Hf Hf O O Hf O Hf Hf O Hf O O O Hf O O O Hf O O O O O O Hf Hf O O Sr O O V O Sr Sr Sr V O Sr O Sr O O O O O", "tags": "0101000011111101111111011001100100101110100001111000001000010100110100101212211221211221122211122111212111112212111122111222121212212212221212221111111111111111111", "positions_angstrom": [[3.743, 9.258, 7.126], [4.974, 3.783, 10.691], [0.996, 9.025, 6.285], [3.533, 1.617, 10.402], [5.669, 6.847, 7.292], [3.729, 0.395, 7.34], [1.188, 6.043, 5.966], [9.689, 3.949, 5.734], [6.887, 9.643, 14.247], [2.972, 8.548, 12.083], [5.64, 5.334, 12.816], [8.778, 1.244, 9.215], [1.362, 7.64, 10.304], [1.162, 3.639, 10.538], [6.398, 7.084, 8.718], [6.31, 7.721, 12.538], [9.618, 9.669, 12.334], [6.951, 6.232, 12.441], [0.041, 4.506, 9.809], [8.994, 10.274, 9.8], [3.632, 3.706, 12.961], [1.106, 3.98, 12.125], [3.985, 4.706, 6.087], [1.207, 3.046, 18.486], [2.099, 0.935, 10.848], [5.349, 4.508, 5.161], [6.988, 3.467, 6.995], [8.512, 2.297, 10.375], [2.315, 0.559, 12.402], [10.188, 5.199, 8.4], [9.614, 4.097, 7.361], [0.949, 2.034, 10.548], [8.946, 6.193, 8.684], [3.477, 3.138, 6.325], [2.626, 6.002, 12.059], [4.702, 2.614, 8.407], [5.15, 3.884, 12.362], [8.662, 9.434, 11.128], [3.889, 3.082, 9.745], [4.295, 1.884, 7.022], [2.326, 4.718, 13.001], [2.595, 9.152, 5.977], [4.532, 5.652, 7.337], [8.241, 4.316, 5.029], [0.747, 9.041, 7.896], [2.53, 3.931, 9.676], [1.805, 7.426, 11.927], [8.382, 7.976, 10.47], [8.22, 5.836, 13.321], [8.18, 1.117, 5.99], [0.695, 7.567, 5.618], [9.844, 1.242, 8.0], [0.072, 10.287, 5.797], [0.232, 5.026, 5.148], [1.749, 10.193, 9.953], [2.716, 5.594, 5.562], [6.854, 4.629, 5.843], [5.634, 1.477, 6.21], [7.288, 1.22, 8.401], [6.246, 2.769, 12.664], [9.772, 1.103, 6.348], [6.281, 9.298, 12.833], [5.046, 8.304, 6.79], [3.22, 8.6, 8.519], [7.279, 5.767, 10.861], [7.744, 6.758, 9.642], [6.85, 6.189, 6.353], [1.728, 8.781, 9.194], [0.929, 5.877, 7.576], [10.278, 2.436, 5.55], [3.26, 9.831, 13.006], [7.044, 1.832, 6.905], [9.472, 10.036, 18.353], [3.103, 3.057, 21.959], [5.409, 1.382, 18.552], [1.854, 6.549, 23.545], [5.957, 4.803, 23.969], [9.544, 4.675, 20.007], [2.835, 10.028, 19.858], [0.708, 4.8, 23.971], [1.855, 3.051, 23.545], [4.206, 1.377, 20.249], [8.352, 3.05, 21.959], [6.69, 6.452, 18.336], [6.538, 3.149, 18.332], [9.766, 8.299, 22.441], [7.104, 3.051, 23.546], [5.488, 8.538, 16.551], [2.724, 3.066, 19.87], [0.71, 8.3, 23.965], [4.517, 8.303, 22.441], [5.632, 10.053, 22.155], [4.221, 4.82, 20.335], [5.502, 4.838, 18.791], [6.942, 1.306, 20.03], [0.71, 1.301, 23.968], [8.351, 6.554, 21.958], [9.543, 6.566, 18.39], [1.7, 8.3, 19.911], [5.527, 8.251, 18.572], [3.151, 4.804, 23.917], [8.123, 6.555, 19.839], [0.38, 6.548, 22.155], [3.983, 3.195, 18.253], [6.992, 8.324, 20.0], [0.398, 1.494, 16.328], [8.109, 10.06, 19.84], [0.378, 8.211, 16.381], [0.382, 3.051, 22.155], [3.101, 10.05, 21.957], [1.529, 10.092, 18.175], [9.767, 4.799, 22.442], [1.683, 4.89, 20.013], [4.166, 6.57, 18.298], [6.499, 10.209, 16.112], [9.062, 2.458, 17.964], [8.402, 1.305, 23.917], [1.853, 10.05, 23.542], [0.197, 8.373, 18.369], [1.702, 1.24, 20.13], [4.246, 8.25, 20.316], [9.767, 1.302, 22.441], [5.959, 1.301, 23.97], [7.103, 6.552, 23.544], [8.065, 3.01, 19.779], [3.152, 8.301, 23.915], [2.845, 6.598, 19.853], [3.151, 1.303, 23.91], [9.474, 8.299, 20.289], [8.398, 4.802, 23.913], [4.517, 4.802, 22.442], [6.988, 4.779, 20.202], [8.402, 8.302, 23.917], [8.351, 10.053, 21.96], [0.296, 1.204, 18.633], [5.631, 3.052, 22.156], [3.102, 6.552, 21.958], [5.96, 8.304, 23.968], [9.498, 1.345, 20.279], [0.378, 10.05, 22.155], [4.201, 9.973, 18.42], [4.519, 1.301, 22.439], [7.105, 10.052, 23.546], [5.63, 6.553, 22.154], [2.794, 9.711, 14.515], [6.135, 1.391, 10.699], [9.192, 3.26, 15.014], [5.292, 1.152, 16.51], [9.28, 2.107, 16.22], [8.341, 0.757, 15.825], [0.21, 9.707, 14.362], [2.972, 8.535, 16.488], [2.266, 3.24, 16.259], [0.339, 5.171, 18.576], [0.739, 7.489, 13.106], [8.616, 3.476, 12.525], [4.849, 10.107, 12.692], [10.194, 6.135, 14.891], [6.768, 10.134, 18.191], [0.153, 4.668, 17.015], [1.488, 6.5, 18.215], [7.127, 9.951, 11.59], [1.833, 4.872, 14.503]]}, "structure_after_r2SCAN": {"cell_angstrom": [10.5, 10.5, 29.0], "elements": "Si O Si O Si O Si Si O O O Si O Si O O O Si O O O O Si O Si O O O O Si O O O O O O Si Si Si Si Si O O O O O Si O O O O O O O O O Si O O O Si Si O O O Si O Si O O Si Si O O Hf Hf O O Hf O Hf O O O O Hf Hf O Hf O Hf O O Hf O O O O O Hf O Hf O O O O Hf O O O O Hf O O Hf O O Hf Hf O O Hf O Hf Hf O Hf O O O Hf O O O Hf O O O O O O Hf Hf O O Sr O O V O Sr Sr Sr V O Sr O Sr O O O O O", "tags": "0101000011111101111111011001100100101110100001111000001000010100110100101212211221211221122211122111212111112212111122111222121212212212221212221111111111111111111", "positions_angstrom": [[3.743, 9.258, 7.126], [4.997, 3.663, 10.713], [0.996, 9.025, 6.285], [3.517, 1.537, 10.337], [5.669, 6.847, 7.292], [3.729, 0.395, 7.34], [1.188, 6.043, 5.966], [9.689, 3.949, 5.734], [7.204, 9.237, 14.054], [3.082, 8.552, 11.854], [5.698, 5.14, 12.839], [8.766, 1.108, 9.188], [1.396, 7.571, 10.211], [1.185, 3.659, 10.586], [6.398, 7.084, 8.718], [6.176, 7.544, 12.346], [9.78, 9.655, 12.114], [6.918, 6.102, 12.337], [0.048, 4.46, 9.793], [8.917, 10.082, 9.614], [3.613, 3.61, 12.93], [1.142, 4.14, 12.143], [3.985, 4.706, 6.087], [1.403, 2.852, 18.018], [2.106, 0.891, 10.901], [5.349, 4.508, 5.161], [6.988, 3.467, 6.995], [8.536, 2.068, 10.42], [2.466, 0.499, 12.43], [10.188, 5.199, 8.4], [9.614, 4.097, 7.361], [0.99, 2.056, 10.73], [8.946, 6.193, 8.684], [3.477, 3.138, 6.325], [2.858, 6.002, 11.925], [4.702, 2.614, 8.407], [5.157, 3.711, 12.376], [8.731, 9.328, 11.024], [3.894, 3.027, 9.753], [4.295, 1.884, 7.022], [2.456, 4.8, 12.938], [2.595, 9.152, 5.977], [4.532, 5.652, 7.337], [8.241, 4.316, 5.029], [0.747, 9.041, 7.896], [2.546, 3.897, 9.708], [1.942, 7.38, 11.787], [8.419, 7.815, 10.546], [8.23, 5.792, 13.17], [8.18, 1.117, 5.99], [0.695, 7.567, 5.618], [9.844, 1.242, 8.0], [0.072, 10.287, 5.797], [0.232, 5.026, 5.148], [1.67, 10.188, 9.972], [2.716, 5.594, 5.562], [6.854, 4.629, 5.843], [5.634, 1.477, 6.21], [7.288, 1.22, 8.401], [6.201, 2.554, 12.657], [9.772, 1.103, 6.348], [6.38, 9.085, 12.722], [5.046, 8.304, 6.79], [3.22, 8.6, 8.519], [7.214, 5.624, 10.757], [7.726, 6.694, 9.634], [6.85, 6.189, 6.353], [1.729, 8.784, 9.183], [0.929, 5.877, 7.576], [10.278, 2.436, 5.55], [3.364, 9.697, 12.966], [7.044, 1.832, 6.905], [9.602, 9.914, 17.914], [3.203, 2.94, 21.525], [5.496, 1.312, 18.128], [1.954, 6.432, 23.111], [6.058, 4.686, 23.535], [9.664, 4.527, 19.578], [2.948, 9.914, 19.434], [0.808, 4.682, 23.538], [1.955, 2.934, 23.111], [4.317, 1.333, 19.841], [8.453, 2.933, 21.525], [6.815, 6.36, 17.881], [6.69, 3.062, 17.89], [9.866, 8.182, 22.007], [7.205, 2.934, 23.112], [5.4, 8.426, 16.104], [2.848, 2.93, 19.452], [0.81, 8.182, 23.532], [4.617, 8.186, 22.007], [5.732, 9.936, 21.722], [4.331, 4.71, 19.891], [5.64, 4.734, 18.36], [7.047, 1.16, 19.542], [0.81, 1.184, 23.534], [8.452, 6.437, 21.525], [9.674, 6.435, 17.99], [1.82, 8.173, 19.531], [5.588, 8.142, 18.121], [3.251, 4.688, 23.483], [8.215, 6.468, 19.404], [0.48, 6.43, 21.722], [4.131, 3.067, 17.826], [7.078, 8.223, 19.558], [0.446, 1.331, 15.878], [8.228, 9.929, 19.384], [0.466, 8.005, 16.016], [0.482, 2.934, 21.721], [3.201, 9.933, 21.524], [1.646, 9.989, 17.801], [9.867, 4.682, 22.008], [1.776, 4.757, 19.577], [4.276, 6.417, 17.826], [6.472, 10.078, 15.73], [9.195, 2.354, 17.575], [8.502, 1.188, 23.483], [1.953, 9.932, 23.108], [0.36, 8.269, 17.996], [1.807, 1.118, 19.761], [4.35, 8.088, 19.862], [9.867, 1.185, 22.007], [6.059, 1.184, 23.537], [7.203, 6.435, 23.11], [8.169, 2.894, 19.363], [3.252, 8.184, 23.482], [2.963, 6.468, 19.418], [3.251, 1.186, 23.476], [9.574, 8.19, 19.847], [8.499, 4.685, 23.48], [4.617, 4.686, 22.008], [7.099, 4.688, 19.771], [8.502, 8.185, 23.483], [8.451, 9.936, 21.526], [0.421, 1.08, 18.249], [5.731, 2.935, 21.723], [3.202, 6.435, 21.525], [6.06, 8.187, 23.534], [9.594, 1.222, 19.857], [0.478, 9.933, 21.721], [4.427, 9.941, 18.129], [4.619, 1.184, 22.006], [7.205, 9.935, 23.112], [5.731, 6.436, 21.72], [2.846, 9.373, 14.41], [6.1, 1.204, 10.686], [9.34, 3.27, 14.695], [5.319, 1.08, 16.092], [9.354, 2.034, 15.838], [8.305, 0.803, 15.374], [0.278, 9.635, 14.26], [2.982, 7.441, 15.72], [2.476, 2.967, 15.868], [0.447, 5.046, 18.196], [0.906, 7.382, 12.983], [8.561, 3.392, 12.426], [4.983, 9.975, 12.77], [10.14, 6.02, 14.726], [6.941, 9.947, 17.666], [0.291, 4.515, 16.649], [1.626, 6.39, 17.791], [7.184, 9.798, 11.495], [2.145, 5.103, 14.467]]}, "run_times": ["melt and quench of 2 cells with the learned potential PET-MAD, 64 runs (163 atoms): 2,560 to 5,248 s each on 4 vCPUs (AMD EPYC, Intel Xeon).", "r²SCAN relaxation, 128 runs (163 atoms): 107 to 1,574 s each on 16 vCPUs (AMD EPYC, Intel Xeon).", "HSE06 single point, 4 runs (163 atoms): 439 to 1,027 s each on 16 vCPUs (AMD EPYC, Intel Xeon)."]}